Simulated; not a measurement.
{"formula": "SrLaZnRuO6", "space_group": "Pc", "property": "phonon spectrum", "method": {"name": "harmonic phonons by finite displacements in r²SCAN", "program": "The DFT code for the forces and phonopy 4.13 for the dynamical matrices, with our own scripts for the force constants, their interpolation and the sums", "known_error": "In our tests of r²SCAN on magnetic insulators, mostly with a U, the highest optical frequency at Γ, without any longitudinal shift, was typically 1% from the measured one and at worst 35% (17 crystals), and the entropy, which lacks the spins' part, up to 22% too low (4). Those tests had phonopy's usual interpolation, and not this one, which hasn't been tested against measurement. It's least sure for the softest sound waves, which it can make too stiff or too soft, and so for the displacements, above all in layers, chains or molecules."}, "notes": ["The force constants are from frozen waves at 8 distinct wavevectors, on a superlattice that is at least 11 Å across.", "The LO–TO splitting is from Born charges and ε∞ found by perturbation theory with PBEsol+U, on the crystal as relaxed in PBEsol+U, with a U of 3.5 eV on Ru, so the longitudinal modes and the highest frequency are less sure than the rest.", "The sums over the modes are given whether or not the crystal survives to each temperature, and leave out anharmonicity, thermal expansion and the spins' part.", "An instability between the calculated wavevectors could be missed, as could a weak one to a uniform strain.", "The Debye temperature is that of a Debye spectrum with the same mean frequency, and can lie far from the usual one, which rests on the sound waves.", "Wavevectors q are in the reciprocal axes of the conventional cell.", "The remaining notes are on the crystal's structure and ground state.", "r²SCAN can choose the wrong magnetic order, or give one to a crystal that really has none."], "caution": "The crystal's structure or ground state is in some doubt; see the notes after the results.", "structure": {"cell": {"a": 5.588, "b": 5.617, "c": 9.661, "beta": 125.26}, "sites": [["Sr", "2a", 0, 0.2193, 0], ["La", "2a", 0.4882, 0.2883, 0.5012], ["Zn", "2a", 0.7449, 0.2446, 0.2506], ["Ru", "2a", 0.2448, 0.2488, 0.75], ["O", "2a", 0.0073, 0.4623, 0.7838], ["O", "2a", 0.0833, 0.0323, 0.2892], ["O", "2a", 0.42, 0.4791, 0.2128], ["O", "2a", 0.4849, 0.0457, 0.7101], ["O", "2a", 0.5497, 0.2673, 0.9919], ["O", "2a", 0.9237, 0.2389, 0.5072]], "relaxed_in": "r²SCAN", "starting_structure": "a calculated one from the Materials Project"}, "values": {"has_imaginary_modes": false, "highest_frequency_cm-1": 711, "optical_frequencies_at_gamma_cm-1": [86, 86, 98, 110, 118, 126, 133, 135, 137, 140, 145, 148, 155, 158, 158, 164, 172, 179, 190, 194, 199, 210, 214, 218, 231, 267, 269, 280, 283, 285, 296, 324, 328, 335, 341, 358, 361, 368, 391, 392, 393, 402, 409, 422, 455, 502, 508, 511, 542, 546, 560, 560, 565, 584, 646, 681, 711], "frequencies_at_zone_boundary_cm-1": {"q = (0, 0, 1/2)": [63, 63, 65, 65, 105, 105, 116, 116, 120, 120, 130, 130, 140, 140, 152, 152, 171, 171, 176, 176, 188, 188, 202, 202, 209, 209, 222, 222, 263, 263, 285, 285, 290, 290, 330, 330, 339, 339, 365, 365, 385, 385, 400, 400, 419, 419, 440, 440, 507, 507, 537, 537, 545, 545, 567, 567, 664, 664, 704, 704], "q = (1/2, 1/2, 1/2)": [69, 69, 82, 82, 93, 93, 112, 112, 116, 116, 131, 131, 135, 135, 142, 142, 154, 154, 197, 197, 206, 206, 213, 213, 222, 222, 231, 231, 276, 276, 280, 280, 301, 301, 327, 327, 340, 340, 363, 363, 370, 370, 389, 389, 423, 423, 456, 456, 511, 511, 550, 550, 559, 559, 583, 583, 640, 640, 682, 682], "q = (1/2, 0, 0)": [70, 77, 80, 85, 87, 89, 101, 105, 114, 116, 118, 121, 157, 160, 169, 172, 173, 174, 181, 186, 189, 198, 202, 207, 209, 211, 211, 221, 254, 257, 270, 276, 299, 315, 317, 330, 346, 348, 357, 368, 370, 377, 385, 392, 429, 435, 463, 464, 467, 477, 493, 493, 553, 561, 565, 572, 690, 691, 702, 704], "q = (0, 1/2, 1/2)": [71, 71, 79, 79, 85, 85, 102, 102, 113, 113, 122, 122, 163, 163, 174, 174, 181, 181, 189, 189, 197, 197, 205, 205, 209, 209, 216, 216, 272, 272, 274, 274, 301, 301, 331, 331, 357, 357, 362, 362, 383, 383, 387, 387, 421, 421, 454, 454, 471, 471, 484, 484, 564, 564, 570, 570, 686, 686, 703, 703], "q = (1/2, 0, 1/2)": [72, 72, 82, 82, 89, 89, 107, 107, 116, 116, 135, 135, 144, 144, 158, 158, 172, 172, 184, 184, 191, 191, 198, 198, 215, 215, 222, 222, 260, 260, 281, 281, 294, 294, 326, 326, 352, 352, 363, 363, 371, 371, 390, 390, 431, 431, 455, 455, 475, 475, 535, 535, 557, 557, 567, 567, 678, 678, 698, 698], "q = (0, 1/2, 0)": [75, 78, 79, 80, 89, 92, 108, 110, 111, 115, 125, 130, 140, 144, 165, 173, 175, 176, 187, 191, 193, 198, 200, 202, 213, 219, 226, 227, 265, 266, 278, 281, 310, 313, 323, 327, 336, 351, 367, 377, 382, 382, 388, 390, 405, 428, 436, 452, 481, 482, 522, 523, 564, 565, 568, 571, 673, 674, 692, 700], "q = (1/2, 1/2, 0)": [76, 79, 81, 85, 87, 89, 100, 103, 111, 113, 123, 125, 144, 146, 147, 148, 183, 185, 192, 196, 197, 200, 211, 213, 214, 216, 225, 230, 262, 264, 295, 297, 303, 309, 322, 324, 335, 338, 364, 370, 372, 376, 386, 390, 421, 424, 449, 454, 494, 496, 546, 551, 559, 564, 571, 575, 664, 668, 680, 680]}, "dispersion_cm-1": {"(ζ, 0, 0)": {"ζ = 0": [0, 0, 0, 86, 86, 98, 110, 118, 128, 133, 137, 137, 140, 145, 148, 156, 158, 160, 164, 172, 179, 190, 197, 209, 214, 218, 230, 250, 268, 269, 280, 283, 286, 297, 324, 328, 340, 341, 358, 361, 391, 392, 393, 402, 409, 422, 442, 455, 503, 508, 511, 542, 546, 559, 563, 584, 646, 665, 681, 711], "ζ = 1/4*": [50, 51, 81, 86, 94, 96, 107, 110, 121, 121, 131, 134, 144, 147, 156, 165, 165, 172, 173, 179, 180, 194, 196, 203, 208, 214, 223, 243, 259, 266, 271, 278, 295, 309, 325, 325, 339, 345, 357, 362, 382, 382, 390, 396, 425, 432, 455, 457, 487, 489, 503, 534, 550, 554, 564, 571, 673, 676, 690, 710], "ζ = 1/2": [70, 77, 80, 85, 87, 89, 101, 105, 114, 116, 118, 121, 157, 160, 169, 172, 173, 174, 181, 186, 189, 198, 202, 207, 209, 211, 211, 221, 254, 257, 270, 276, 299, 315, 317, 330, 346, 348, 357, 368, 370, 377, 385, 392, 429, 435, 463, 464, 467, 477, 493, 493, 553, 561, 565, 572, 690, 691, 702, 704]}, "(0, ζ, 0)": {"ζ = 0": [0, 0, 0, 86, 86, 98, 110, 119, 126, 133, 135, 137, 141, 148, 148, 155, 158, 161, 164, 173, 179, 194, 199, 210, 214, 216, 231, 252, 267, 270, 280, 283, 285, 296, 324, 329, 335, 358, 361, 368, 381, 392, 392, 402, 409, 409, 431, 456, 502, 508, 511, 542, 559, 560, 565, 584, 646, 656, 681, 711], "ζ = 1/4*": [42, 49, 65, 88, 94, 96, 106, 114, 117, 125, 129, 133, 142, 149, 150, 155, 169, 175, 177, 183, 185, 195, 206, 207, 210, 211, 229, 245, 265, 273, 275, 287, 294, 306, 323, 328, 332, 356, 364, 373, 379, 385, 395, 397, 405, 423, 432, 453, 492, 493, 511, 534, 560, 563, 566, 580, 662, 665, 680, 710], "ζ = 1/2": [75, 78, 79, 80, 89, 92, 108, 110, 111, 115, 125, 130, 140, 144, 165, 173, 175, 176, 187, 191, 193, 198, 200, 202, 213, 219, 226, 227, 265, 266, 278, 281, 310, 313, 323, 327, 336, 351, 367, 377, 382, 382, 388, 390, 405, 428, 436, 452, 481, 482, 522, 523, 564, 565, 568, 571, 673, 674, 692, 700]}, "(0, 0, ζ)": {"ζ = 0": [0, 0, 0, 86, 86, 98, 110, 118, 126, 133, 137, 140, 140, 145, 148, 158, 158, 161, 164, 172, 179, 190, 194, 210, 214, 218, 230, 254, 269, 269, 280, 283, 286, 296, 324, 328, 341, 343, 358, 367, 390, 391, 393, 401, 409, 422, 428, 455, 503, 508, 511, 542, 546, 559, 565, 584, 646, 665, 681, 711], "ζ = 1/4*": [35, 35, 62, 81, 85, 98, 112, 117, 120, 134, 135, 138, 139, 144, 151, 156, 166, 166, 169, 172, 177, 197, 197, 206, 206, 215, 220, 245, 264, 266, 281, 285, 287, 295, 328, 328, 341, 341, 361, 367, 386, 389, 395, 404, 411, 421, 431, 451, 506, 508, 517, 543, 545, 556, 565, 575, 654, 666, 690, 710], "ζ = 1/2": [63, 63, 65, 65, 105, 105, 116, 116, 120, 120, 130, 130, 140, 140, 152, 152, 171, 171, 176, 176, 188, 188, 202, 202, 209, 209, 222, 222, 263, 263, 285, 285, 290, 290, 330, 330, 339, 339, 365, 365, 385, 385, 400, 400, 419, 419, 440, 440, 507, 507, 537, 537, 545, 545, 567, 567, 664, 664, 704, 704]}}, "density_of_states": {"bin_width_cm-1": 40, "percent_of_modes": [0, 4, 11, 9, 11, 10, 5, 5, 7, 9, 4, 3, 5, 4, 4, 0, 3, 4]}, "mean_frequency_cm-1": 304, "mean_frequency_by_element_cm-1": {"Sr": 139, "La": 120, "Zn": 177, "Ru": 265, "O": 390}, "debye_temperature_of_the_mean_frequency_K": 583, "widest_gap_cm-1": 56, "branch_groups": [{"branches": 56, "range_cm-1": [0, 584], "kinetic_energy_percent": {"O": 57, "La": 11, "Sr": 11, "Zn": 11, "Ru": 10}}, {"branches": 4, "range_cm-1": [640, 711], "kinetic_energy_percent": {"O": 95}}], "zero_point_energy_meV_per_atom": 56.6, "vibrational_free_energy_meV_per_atom": {"50 K": 56, "100 K": 54, "200 K": 43, "298 K": 24, "600 K": -74, "1000 K": -260}, "vibrational_entropy_J_per_K_mol_atoms": {"50 K": 1.6, "100 K": 6.1, "200 K": 15.3, "298 K": 22.7, "600 K": 38.3, "1000 K": 50.6}, "isochoric_heat_capacity_J_per_K_mol_atoms": {"50 K": 3.7, "100 K": 9.6, "200 K": 16.9, "298 K": 20.3, "600 K": 23.6, "1000 K": 24.4}, "isochoric_specific_heat_at_298_K_J_per_g_K": 0.416, "mean_on_site_force_constant_N_per_m": {"Sr": 118, "La": 158, "Zn": 134, "Ru": 551, "O": 168}, "rms_displacement_along_one_axis_at_298_K_Å": {"Sr": 0.082, "La": 0.079, "Zn": 0.075, "Ru": 0.058, "O": 0.088}, "rms_displacement_along_one_axis_at_0_K_Å": {"Sr": 0.04, "La": 0.035, "Zn": 0.041, "Ru": 0.03, "O": 0.059}, "rms_displacement_by_axis_at_298_K_Å": {"Sr": {"a": 0.082, "b": 0.085, "c": 0.081}, "La": {"a": 0.079, "b": 0.082, "c": 0.077}, "Zn": {"a": 0.075, "b": 0.076, "c": 0.075}, "Ru": {"a": 0.057, "b": 0.059, "c": 0.057}, "O": {"a": 0.086, "b": 0.09, "c": 0.086}}}, "ground_state": {"method": "r²SCAN", "program": "dft", "energy_above_hull_meV_per_atom": 0, "magnetic_order": "antiferromagnetic"}, "notes_on_the_results": {"notes": ["For the interpolation, each force constant, apart from the dipoles' part, which is summed by Ewald's method, is shared among its pair's periodic images, with weights that fall as the seventh power of their distance, and the shares are then adjusted to meet Born and Huang's conditions of rotational invariance and zero stress. That leaves the modes at the superlattice's own wavevectors as they were calculated.", "The optical frequencies at Γ are without the shift of the longitudinal modes, which takes none above the highest.", "The zone's boundary is listed only where a wave doubles the cell. The softest mode there has 41% of its kinetic energy on La, 19% on Sr, 14% on O, 14% on Ru and 10% on Zn.", "The forces are those of its calculated antiferromagnetic order at 0 K.", "The dispersion's lines are in the reciprocal axes of the conventional cell, and run from Γ up to the wave that doubles the primitive cell. A point with * is interpolated, which is least sure for the lowest branches, and can make a real mode imaginary, or an imaginary one real. At ζ = 0 the longitudinal modes have their shift for that direction.", "The remaining notes are on the crystal's structure and ground state.", "Without a U, the gap in r²SCAN of a compound with moments on an open d shell can be several times too narrow.", "The ground state leaves out spin–orbit coupling, which is strong on Ru, and can change or remove the moments, and with them the order and any gap."]}, "run_times": {"this_property": ["r²SCAN single point, 271 runs (spin-polarised): from 29 s (40 atoms, 64 k-points) to 2.2 min (80 atoms, 32 k-points) on 16 vCPUs (AMD EPYC), summing to 6.0 h.", "PBEsol+U single point, 2 runs (40 atoms, spin-polarised): 37 s (16 k-points) and 70 s (75 k-points) on 4 vCPUs.", "PBEsol+U relaxation (40 atoms, 16 k-points, spin-polarised, 5 steps): 71 s on 4 vCPUs (Intel Xeon 6975P-C).", "PBEsol+U single point with band energies, 2 runs (40 atoms, 75 k-points, spin-polarised): 6.4 min (bands at 69 k-points) and 9.6 min (bands at 53 k-points) on 4 vCPUs (Intel Xeon).", "PBEsol+U single point with band energies (40 atoms, 75 k-points, bands at 51 k-points, spin-polarised): 1.8 min on 16 vCPUs (AMD EPYC).", "PBEsol+U DFPT permittivity and Born charges with their ground state (40 atoms, 32 k-points, further k-points of its own for the field's response, spin-polarised): 1.9 min on 16 vCPUs (AMD EPYC).", "phonopy, phonon spectrum and thermal properties from given force constants (20 atoms): 5 s on 4 vCPUs (AMD EPYC).", "phonopy, phonon spectrum and thermal properties from given force constants (20 atoms): 46 s on 1 vCPU (Intel Xeon).", "phonopy, phonon density of states from given force constants (20 atoms): 15 s on 1 vCPU (Intel Xeon).", "phonopy, phonon dispersion from given force constants (20 atoms): 1 s on 1 vCPU (Intel Xeon).", "Together these used 98 vCPU-hours."]}}